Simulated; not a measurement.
{"formula": "Fe5Ni", "space_group": "Cmmm", "property": "optical response and colour of a metal", "method": {"name": "r²SCAN", "program": "dft", "known_error": "In our tests on 21 metals, its reflectance near 633 nm missed the measured one by 4 percentage points in the median, but by 19 to 28 in copper, TiN and AuAl₂, and in an earlier test by 38 in VN."}, "notes": ["The spectrum is that of independent particles, without local fields or spin–orbit coupling. The free electrons' damping isn't calculated, but taken as 0.1 eV. The transitions between bands are smeared by 0.1 eV, and their lifetimes, which would smooth peaks and dips, are left out.", "A reflectance is a flat surface's at normal incidence, and the colour is that of its mirror reflection in daylight. They and ε are means over polarisations. The film is free-standing and has that mean ε, and the sunlight is AM1.5G. The sphere is far smaller than the wavelength, and a value for a range is a mean over photon energy. The dip is the lowest clear local minimum from 390 to 750 nm, and its place is only rough.", "These are the figures of the magnetic order that is given, and can change much with that order. The plasma energy and colour can be far off if the moments are false.", "The lowest plasmon is taken as the first energy at which ε₁ rises through zero with an ε₂ under 2, or under 5 if that zero is sharp. The strongest peak of energy loss can lie far higher. Over 8 eV ε₁ often grazes zero, so the plasmon can be many eV wide, and another zero could have counted. Its energy hasn't been tested against measurement.", "The remaining notes are on the crystal's structure and ground state.", "r²SCAN puts the magnetic metals Cr, Fe and Co too low in energy beside many of their compounds, so one that has been made can seem unstable, most of all where that element is among its competing phases.", "r²SCAN can give a metal moments that are too large, or that the real one lacks, and can choose the wrong order."], "values": {"unscreened_plasma_energy_of_free_electrons_eV": 6.42, "least_unscreened_plasma_energy_over_polarisations_eV": 6.13, "polarisation_of_plasmon_and_onset": "none, as they are those of the mean ε", "lowest_plasmon_eV": 16.04, "interband_onset_eV": null, "reflectance_percent": {"450 nm": 53, "550 nm": 55, "633 nm": 57, "650 nm": 58}, "permittivity_at_633_nm": {"ε1": -4.2, "ε2": 18}, "dip_in_reflectance": {"wavelength_nm": 400, "reflectance_percent": 49}, "interband_ε2": {"0.5 eV": 36, "0.75 eV": 30, "1 eV": 27, "1.25 eV": 24, "1.5 eV": 21, "2 eV": 17, "3 eV": 14, "5 eV": 5.6}, "plasmonic_quality_−ε1/ε2_at_633_nm": 0.23, "colour_CIELAB": {"L*": 79, "a*": 0, "b*": 2, "C*": 2}, "sunlight_absorbed_by_an_opaque_piece_percent": 36, "daylight_through_a_10_nm_film_percent": 24, "width_of_hyperbolic_range_eV": 0.0, "absorption_of_a_small_sphere_in_water_um2_per_um3": {"400 to 700 nm": 16, "700 to 1350 nm": 5.2}, "mean_interband_ε2_from_800_to_2500_nm": 27}, "structure": {"cell": {"a": 2.873, "b": 12.098, "c": 4.013}, "sites": [["Fe", "2a", 0, 0, 0], ["Fe", "4i", 0, 0.3334, 0], ["Fe", "4j", 0, 0.1662, 0.5], ["Ni", "2c", 0.5, 0, 0.5]], "relaxed_in": "r²SCAN", "starting_structure": "a calculated one from the Alexandria database"}, "ground_state": {"method": "r²SCAN", "program": "dft", "energy_above_hull_meV_per_atom": 8, "magnetic_order": "ferromagnetic"}, "notes_on_the_results": {"notes": ["The free electrons' plasma energy is 6.42 eV (6.7 along a, 6.1 along b and 6.4 along c). The mean ε₁ first rises through zero at 7.08 eV, but with an ε₂ of 2.7 that is too damped to count as a plasmon. With such a loss a zero counts only if its width is under a fifth of its energy, and this one's width is 1.43 eV. The lowest zero that is sharp, or has little loss, is the plasmon at 16.04 eV. By axis, the lowest plasmons are: none under 8 eV (a zero at 3.24 eV is too damped) along a, 7.05 eV along b and 7.09 eV along c.", "Up to 8 eV, the mean ε₂ of the transitions between bands has a local peak of 5.3 at 7.6 eV. It is already over 1 at 0.3 eV, the lowest energy that is looked at, so no onset is given. A clear window, in which it stays under 1 just above the plasmon, is looked for only where the plasmon lies under 5 eV.", "At 633 nm, depending on the polarisation, it reflects 56% along a, 56% along b and 59% along c, a contrast of 3 points.", "The absorption of a small sphere of it in water has no strong, clear peak between 0.5 and 5 eV, but rises to 92 μm² per μm³ by 5 eV. The sphere's plasmon needs ε₁ near −3.5 and a small ε₂.", "From 3.24 eV to 3.47 eV, ε₁ is negative for one polarisation and positive for another, and that is the widest of several such stretches. But to count as hyperbolic it has to be larger in size than ε₂ in both, and no such range is 0.05 eV wide. Within that stretch it comes nearest at 3.40 eV, where ε is 0.43 + 15i along a, −2.0 + 17i along b and −1.1 + 15i along c."]}, "run_times": {"this_property": ["r²SCAN single point with independent-particle optics (6 atoms, 1,296 k-points, 54 empty bands, spin-polarised): 21 min on 4 vCPUs (AMD EPYC)."]}}